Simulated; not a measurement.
{"formula": "SrY3Ir", "space_group": "P2_1/m", "property": "magnetic ground state among collinear orders", "method": {"name": "r²SCAN", "program": "dft", "known_error": "On metals with no moment on V to Ni or in an f shell in our tests, it told rightly whether a magnet has a net moment or is an antiferromagnet in 4 of 7, gave moments to 7 of 18 that have no magnetic order, and made weak magnets' moments several times too large. Its competing phases and elements may have used any of our builds. Put on one zero, their energies agreed within 0.13 meV per atom in nine of ten, but about one magnetic run in fifty ended in another state."}, "notes": ["The moments are spins alone, and a site's is that within a sphere whose radius is about 0.4 of its atom's shortest bond.", "A label such as Y2 counts that element's sites, in the structure's order.", "The values with spin–orbit coupling rest on a further run, with no atom moved and the spins started along c. All the others leave it out.", "The polarisation is averaged over about 0.1 eV."], "caution": "Some of these results are doubtful; see the notes after them.", "structure": {"cell": {"a": 9.276, "b": 3.795, "c": 9.431, "beta": 104.27}, "sites": [["Sr", "2e", 0.1948, 0.25, 0.025], ["Y", "2e", 0.5913, 0.25, 0.2149], ["Y", "2e", 0.664, 0.25, 0.5908], ["Y", "2e", 0.977, 0.25, 0.345], ["Ir", "2e", 0.2345, 0.25, 0.5895]], "relaxed_in": "r²SCAN", "starting_structure": "a calculated one from the Open Quantum Materials Database"}, "values": {"magnetic_order": "ferrimagnetic", "kind_of_order_is_decided_in_this_method": false, "net_moment_μB_per_formula_unit": 0.06, "magnetisation_T": 0.004, "site_moments_μB": {"Sr": 0.1, "Y2": -0.08, "Y3": 0.05}, "spin_polarisation_at_fermi_level_percent": 1, "with_spin_orbit": {"net_spin_moment_μB_per_formula_unit": 0.08}, "without_it_on_the_same_k_points": {"net_spin_moment_μB_per_formula_unit": 0.13}, "list_of_orders": [{"order": "weak moments", "energy_meV_per_magnetic_atom": 0}, {"order": "no moments", "energy_meV_per_magnetic_atom": 14.0}]}, "ground_state": {"method": "r²SCAN", "program": "dft", "energy_above_hull_meV_per_atom": 86}, "notes_on_the_results": {"notes": ["By their coarse meshes of k-points, the list's energies can be several meV off.", "The magnetic order is undecided, since a rougher run with opposed spins, which are slight within the atomic spheres, ended near or below parallel spins and wasn't followed up. The values are for the lowest of the other states. Spins are parallel out to 3.64 Å, and opposed in all of the Y2–Y3 pairs at 3.75 Å and in none of the Y2–Y2 pairs at 3.80 Å. DFT often gives a metal weak moments that the real one lacks, so this one's may not be real.", "No state is clearly lower than this one, of those found from 11 collinear starts. The list's distances and energies, per magnetic atom, are from rougher runs with fewer k-points, on the structure relaxed from parallel spins. With the two compared states relaxed and with the full k-points, the best other state whose large spins aren't parallel, which has no moments, lies 12.7 meV per magnetic atom higher. One rougher run, whose opposed spins are slight within the atomic spheres, ended 3.0 meV per magnetic atom above parallel spins, and isn't counted among the other states. So parallel spins may lead by less or not at all. The atoms that count as magnetic here are 2/3 of the Y."]}}